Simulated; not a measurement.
{"formula": "Sc2MgRh", "space_group": "Immm", "property": "Bader charges", "method": {"name": "r²SCAN, with Bader's analysis of the density", "program": "our DFT code", "known_error": "In our tests on over 100 crystals, our DFT code's and VASP's mean charges of an element differed by 0.01 e in the median, and by about 0.3 e at most, in perchlorates, where our DFT code's match a calculation with all the electrons."}, "notes": ["A Bader charge is not an oxidation state: in a salt it's usually smaller, and in an alloy it also counts how the atoms share the space.", "Our own script averages the atoms' charges, and gives any maximum of the density on a bond between two like atoms of a non-metal or metalloid to those atoms.", "Electrons between the atoms, as in an electride, count as an atom's unless the density has a maximum there."], "caution": "Some of these results are doubtful; see the notes after them.", "values": {"mean_charges_e": {"Sc": 1.19, "Mg": null, "Rh": -3.18}, "mean_basin_volumes_Å3": {"Sc": 14.0, "Mg": 8.4, "Rh": 38.9}, "electrons_outside_the_atoms_per_formula_unit": null}, "structure": {"cell": {"a": 3.672, "b": 5.015, "c": 8.635}, "sites": [["Sc", "4i", 0, 0, 0.2928], ["Mg", "2b", 0, 0.5, 0.5], ["Rh", "2d", 0.5, 0, 0.5]], "relaxed_in": "r²SCAN", "starting_structure": "a calculated one from the Alexandria database"}, "ground_state": {"method": "r²SCAN", "program": "our DFT code", "energy_above_hull_meV_per_atom": 88, "magnetic_order": "none"}, "notes_on_the_results": {"notes": ["The density has maxima away from the nuclei, whose 0.51 electrons per formula unit belong to no atom.", "Some are so faint that a small change of the density could remove them. Mg has +1.31 e with them and about +0.80 without, so its charge is not settled.", "The basins leave out 5% of the cell, where the density is under 0.001 electrons per bohr³ or belongs to no atom.", "The remaining notes are on the crystal's structure and ground state.", "Another structure of this formula, one from Alexandria in space group P4/mmm, lies 78 meV per atom below the crystal."]}, "run_times": {"this_property": ["Our DFT code, r²SCAN single point with Bader charges (4 atoms, 3,000 k-points): 54 s on 4 vCPUs (Intel Xeon)."]}}